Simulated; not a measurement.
{"material": "amorphous La₀.₆Ga₀.₄O₁.₅ on monolayer WS₂", "family": "amorphous insulators on monolayer channels", "design": {"channel": "WS2", "host": "La", "guest": "Ga", "share": 0.4, "nitrogen": 0}, "what": "one periodic stack of amorphous La₀.₆Ga₀.₄O₁.₅ and monolayer WS₂, with two interfaces", "formula": "Ga18La26W12H8O70S24", "method": "A stack is periodic, with one perfect trigonal prismatic sheet of 12 formula units between the two faces of a film of the insulator. The film was melted and quenched alone by the learned potential PET-MAD, with every mass set to 25 u, and four hydrogens on each face, which extra anions balance (two H₂O in an oxide). Restraints kept it within 21 Å, the anions apart, and each hydrogen on an anion near its face. That potential, with D3's dispersion, laid the sheet on the film and set the stack's height. Then r²SCAN+rVV10 relaxed its atoms for up to about eight steps at Γ, and r²SCAN at one other k-point lined up the sheet and the film's middle by the potentials at their atoms. The insulator's edges are medians over 6 cells of the glass alone, which PET-MAD quenched and r²SCAN relaxed. They are from PBE0 with 1/ε∞ of exact exchange, in one snapshot of PET-MAD's zero-point and 300 K vibrations. The sheet is cut from the 2H crystal, as r²SCAN+rVV10 relaxes that. Its edges are the free sheet's in HSE06, each moved as spin–orbit coupling moves r²SCAN's. The code is our DFT code, but for the crystal, the spin–orbit shifts and the glass's ε∞, which are VASP's.", "check_against_measurements": {"summary": "This method failed its check, against 20 barriers for holes by photoemission on MoS₂ and WS₂ of one or more layers. A change of insulator was 1.31 eV off (root mean square), where 0.5 was allowed and predicting no change gives 1.28. The values were 1.0 eV off, and the worst, one each of TiO₂ and ZnO, 2.5 eV. Three changes of channel on silica were 0.95 eV off, against 0.57. Six conduction edges by internal photoemission were from 0.4 eV too low to 1.4 eV too high. These figures are from before hydrogen was tethered to the anions in the melt. The channel's gap, which the barrier for electrons subtracts, is unchecked, as are the density, the permittivity and the bonds.", "properties": {}}, "caveats": ["The barriers rest on the dipoles of the film's faces, which the potential and the assumed amount of hydrogen set, and the standard errors leave that out. The potential feels no long-range field, and nothing keeps a film unpolarised. So a stack's barriers are for the film's middle, between faces whose own can differ by 2 eV. An insulator that is grown on a sheet may meet it quite differently, and its screening of the sheet's gap isn't included.", "A stack has a gap if r²SCAN gives it over 0.3 eV at its one k-point. The others are averaged in, and the mean is unsound if they are the majority.", "By our own rule, a cell is partly crystallised if its cations' strongest Bragg peak is over half a perfect crystal's. Glassy ones have 0.15 to 0.4 of it, and some lie between.", "The hybrid's gaps of these glasses can miss those of real films by about 2 eV either way. Silica's is 9.9 eV against a measured 8.9 (Afanas'ev and Stesmans, 2000).", "The quick quench leaves defects in some films, such as molecules of water, or silicon with under four anions."], "this_stack": {"electron_barrier_ev": 2.703, "hole_barrier_ev": 0.566, "r2scan_gap_at_one_k_point_ev": 1.489}, "mean_of_all_stacks": {"electron_barrier_ev": 2.59, "hole_barrier_ev": 0.679, "percent_with_a_gap": 100.0}, "partly_crystallised": false, "strongest_bragg_peak_of_the_cations": 0.231, "closest_pair_across_without_hydrogen": {"atoms": "S–O", "angstrom": 2.91}, "hydrogens_on_no_anion": 0, "oxygens_with_two_or_more_hydrogens": 0, "quench_ps": 14.7, "structure_from_learned_potential": {"lattice_angstrom": [[10.97, 0.0, 0.0], [-5.485, 9.5, 0.0], [0.0, 0.0, 25.827]], "sites_fractional": [["W", 0.1535, 0.6798, 0.0573], ["S", 0.8216, 0.3453, 0.9973], ["S", 0.8202, 0.3464, 0.1185], ["W", 0.3213, 0.0139, 0.0564], ["S", 0.987, 0.679, 0.9968], ["S", 0.987, 0.6797, 0.1177], ["W", 0.1544, 0.1813, 0.0568], ["S", 0.8212, 0.8471, 0.9967], ["S", 0.8196, 0.8453, 0.1176], ["W", 0.3191, 0.5122, 0.0573], ["S", 0.9874, 0.1808, 0.9966], ["S", 0.9877, 0.1788, 0.1182], ["W", 0.4869, 0.8469, 0.0562], ["S", 0.1517, 0.5127, 0.9976], ["S", 0.1541, 0.514, 0.1182], ["W", 0.487, 0.3459, 0.0567], ["S", 0.1533, 0.0129, 0.9962], ["S", 0.1539, 0.0143, 0.1165], ["W", 0.6541, 0.6793, 0.0563], ["S", 0.321, 0.3475, 0.9964], ["S", 0.3214, 0.3474, 0.1178], ["W", 0.8222, 0.0136, 0.0572], ["S", 0.4851, 0.679, 0.9965], ["S", 0.4871, 0.6802, 0.1157], ["W", 0.6539, 0.1802, 0.0578], ["S", 0.3191, 0.8456, 0.9962], ["S", 0.322, 0.8482, 0.1162], ["W", 0.821, 0.5124, 0.0571], ["S", 0.4888, 0.1796, 0.996], ["S", 0.4864, 0.1794, 0.1177], ["W", 0.9869, 0.8458, 0.057], ["S", 0.6553, 0.5128, 0.9962], ["S", 0.654, 0.5126, 0.1164], ["W", 0.9871, 0.3456, 0.0582], ["S", 0.656, 0.0145, 0.9968], ["S", 0.6543, 0.0128, 0.1169], ["O", 0.8929, 0.8571, 0.8397], ["O", 0.0689, 0.1562, 0.5522], ["O", 0.0372, 0.8483, 0.4964], ["O", 0.1144, 0.9866, 0.3319], ["O", 0.3135, 0.0361, 0.4245], ["Ga", 0.5857, 0.62, 0.7477], ["La", 0.1177, 0.8007, 0.3893], ["O", 0.9402, 0.5005, 0.7684], ["O", 0.863, 0.2379, 0.8254], ["O", 0.0137, 0.5757, 0.3409], ["O", 0.514, 0.7454, 0.3071], ["O", 0.7782, 0.0443, 0.5811], ["O", 0.5406, 0.6623, 0.6868], ["Ga", 0.8753, 0.1172, 0.4075], ["O", 0.8814, 0.2943, 0.4117], ["La", 0.5412, 0.0814, 0.4271], ["O", 0.2456, 0.671, 0.6986], ["Ga", 0.1232, 0.1393, 0.3643], ["La", 0.9794, 0.733, 0.5745], ["Ga", 0.3071, 0.0389, 0.6278], ["O", 0.4565, 0.1377, 0.6759], ["O", 0.6355, 0.3649, 0.4401], ["O", 0.554, 0.0087, 0.2483], ["O", 0.3281, 0.7185, 0.2212], ["O", 0.2285, 0.4751, 0.8866], ["La", 0.7356, 0.5713, 0.8534], ["O", 0.3592, 0.8254, 0.5081], ["O", 0.2211, 0.0055, 0.8464], ["La", 0.8223, 0.8074, 0.4582], ["O", 0.8265, 0.993, 0.2434], ["O", 0.2231, 0.5233, 0.2966], ["Ga", 0.3373, 0.717, 0.295], ["O", 0.495, 0.9041, 0.6099], ["Ga", 0.5922, 0.3125, 0.6526], ["O", 0.7592, 0.3941, 0.8831], ["O", 0.6076, 0.6972, 0.4122], ["Ga", 0.2119, 0.7397, 0.7588], ["O", 0.3935, 0.6253, 0.574], ["Ga", 0.3121, 0.7005, 0.4568], ["O", 0.8898, 0.8374, 0.6353], ["O", 0.3829, 0.9117, 0.7566], ["Ga", 0.0212, 0.8621, 0.6952], ["O", 0.9839, 0.1832, 0.341], ["O", 0.574, 0.5979, 0.225], ["O", 0.8403, 0.3858, 0.2696], ["O", 0.7526, 0.0538, 0.6955], ["O", 0.5853, 0.1785, 0.7928], ["O", 0.4137, 0.8146, 0.4016], ["La", 0.745, 0.446, 0.3445], ["O", 0.365, 0.1456, 0.5698], ["La", 0.5681, 0.3362, 0.5347], ["La", 0.3875, 0.0592, 0.2846], ["O", 0.5071, 0.5103, 0.8031], ["La", 0.795, 0.2545, 0.7425], ["O", 0.631, 0.8057, 0.7788], ["La", 0.6655, 0.1605, 0.8712], ["O", 0.2236, 0.8575, 0.6048], ["Ga", 0.619, 0.0635, 0.5746], ["O", 0.2935, 0.5225, 0.4515], ["O", 0.9817, 0.6679, 0.6732], ["O", 0.6974, 0.3982, 0.7092], ["La", 0.1149, 0.4401, 0.3761], ["Ga", 0.5687, 0.8113, 0.3744], ["La", 0.9391, 0.0671, 0.6481], ["O", 0.2272, 0.6493, 0.8141], ["O", 0.5907, 0.187, 0.3391], ["O", 0.6882, 0.2425, 0.6109], ["La", 0.8822, 0.4701, 0.4658], ["Ga", 0.9007, 0.1328, 0.5263], ["La", 0.5214, 0.8706, 0.7], ["O", 0.8928, 0.7149, 0.264], ["O", 0.8727, 0.6482, 0.4122], ["O", 0.1806, 0.878, 0.2231], ["Ga", 0.0511, 0.8417, 0.8311], ["O", 0.0329, 0.0825, 0.4278], ["La", 0.2106, 0.0816, 0.4968], ["La", 0.4669, 0.4532, 0.4181], ["O", 0.2609, 0.8226, 0.3139], ["La", 0.2251, 0.4254, 0.5366], ["La", 0.6063, 0.8361, 0.221], ["O", 0.9496, 0.9666, 0.7307], ["O", 0.2674, 0.3236, 0.3642], ["O", 0.968, 0.3886, 0.6538], ["O", 0.9522, 0.3236, 0.5319], ["O", 0.839, 0.4894, 0.555], ["O", 0.6216, 0.6703, 0.8984], ["La", 0.0328, 0.9825, 0.2492], ["La", 0.035, 0.6005, 0.2554], ["La", 0.3755, 0.4169, 0.2763], ["O", 0.0996, 0.8281, 0.7608], ["O", 0.2736, 0.1847, 0.2536], ["La", 0.0153, 0.4801, 0.8543], ["La", 0.4338, 0.6676, 0.8485], ["Ga", 0.8788, 0.3671, 0.5903], ["O", 0.1185, 0.6197, 0.4416], ["O", 0.798, 0.0297, 0.4715], ["La", 0.6115, 0.6707, 0.6017], ["O", 0.5487, 0.4531, 0.3306], ["Ga", 0.0996, 0.5818, 0.6554], ["Ga", 0.8199, 0.8678, 0.7786], ["Ga", 0.3244, 0.7667, 0.5755], ["O", 0.987, 0.6768, 0.8646], ["O", 0.7033, 0.0001, 0.3717], ["O", 0.7396, 0.6758, 0.5305], ["O", 0.371, 0.343, 0.4991], ["O", 0.7788, 0.6687, 0.7546], ["O", 0.6053, 0.1418, 0.5141], ["La", 0.3684, 0.1031, 0.7623], ["Ga", 0.8543, 0.5657, 0.7256], ["O", 0.1719, 0.0321, 0.6729], ["O", 0.1367, 0.599, 0.5851], ["La", 0.7676, 0.1531, 0.2911], ["O", 0.5657, 0.4378, 0.6154], ["O", 0.5111, 0.9005, 0.8853], ["H", 0.3188, 0.7986, 0.2112], ["H", 0.5993, 0.5636, 0.1948], ["H", 0.1933, 0.8981, 0.1866], ["H", 0.7934, 0.6731, 0.256], ["H", 0.6848, 0.7591, 0.9146], ["H", 0.2175, 0.0381, 0.8806], ["H", 0.2303, 0.411, 0.9116], ["H", 0.4474, 0.8849, 0.9136]]}, "structure_after_r2scan": {"lattice_angstrom": [[10.97, 0.0, 0.0], [-5.485, 9.5, 0.0], [0.0, 0.0, 25.827]], "sites_fractional": [["W", 0.1424, 0.6872, 0.0536], ["S", 0.8113, 0.3533, 0.9932], ["S", 0.8092, 0.3537, 0.115], ["W", 0.3097, 0.0207, 0.0527], ["S", 0.9764, 0.6869, 0.9924], ["S", 0.9758, 0.6865, 0.1144], ["W", 0.1431, 0.1875, 0.053], ["S", 0.8105, 0.8544, 0.9925], ["S", 0.8083, 0.8522, 0.1139], ["W", 0.3086, 0.5201, 0.0528], ["S", 0.9764, 0.188, 0.9925], ["S", 0.9768, 0.1862, 0.1146], ["W", 0.4757, 0.8537, 0.0521], ["S", 0.1408, 0.5203, 0.993], ["S", 0.1433, 0.5208, 0.1146], ["W", 0.4764, 0.3533, 0.0528], ["S", 0.1421, 0.0201, 0.992], ["S", 0.1426, 0.0212, 0.1135], ["W", 0.6425, 0.6864, 0.0522], ["S", 0.3095, 0.3536, 0.9922], ["S", 0.3102, 0.3543, 0.1138], ["W", 0.8106, 0.0207, 0.0533], ["S", 0.4747, 0.6863, 0.9915], ["S", 0.4757, 0.6869, 0.1123], ["W", 0.6435, 0.188, 0.0535], ["S", 0.3079, 0.8529, 0.9921], ["S", 0.311, 0.8547, 0.1132], ["W", 0.8103, 0.5197, 0.0532], ["S", 0.4771, 0.1867, 0.9919], ["S", 0.4756, 0.187, 0.114], ["W", 0.976, 0.8531, 0.0533], ["S", 0.644, 0.5196, 0.992], ["S", 0.6433, 0.52, 0.1129], ["W", 0.976, 0.3533, 0.0543], ["S", 0.6444, 0.0217, 0.9924], ["S", 0.643, 0.0203, 0.1134], ["O", 0.9057, 0.861, 0.8423], ["O", 0.0697, 0.1419, 0.5579], ["O", 0.0385, 0.8393, 0.4939], ["O", 0.1252, 0.9886, 0.338], ["O", 0.3221, 0.0321, 0.4307], ["Ga", 0.5949, 0.6244, 0.7481], ["La", 0.1229, 0.7996, 0.396], ["O", 0.9395, 0.4962, 0.7695], ["O", 0.8538, 0.2269, 0.8228], ["O", 0.0195, 0.5739, 0.3467], ["O", 0.5265, 0.7533, 0.3056], ["O", 0.7775, 0.0374, 0.5839], ["O", 0.5453, 0.666, 0.6879], ["Ga", 0.878, 0.1119, 0.4113], ["O", 0.8797, 0.2862, 0.4129], ["La", 0.5521, 0.0848, 0.431], ["O", 0.2513, 0.6713, 0.7003], ["Ga", 0.128, 0.138, 0.3704], ["La", 0.9812, 0.7303, 0.5747], ["Ga", 0.3228, 0.0386, 0.6287], ["O", 0.47, 0.1344, 0.6791], ["O", 0.639, 0.3585, 0.4405], ["O", 0.5529, 0.0162, 0.2486], ["O", 0.3233, 0.7229, 0.2276], ["O", 0.2239, 0.4531, 0.8856], ["La", 0.7338, 0.5588, 0.8511], ["O", 0.3888, 0.8283, 0.5023], ["O", 0.2335, 0.9833, 0.852], ["La", 0.8235, 0.8029, 0.4601], ["O", 0.8216, 0.9929, 0.2417], ["O", 0.2328, 0.5303, 0.3016], ["Ga", 0.3452, 0.7248, 0.3062], ["O", 0.487, 0.9081, 0.611], ["Ga", 0.5931, 0.3129, 0.6529], ["O", 0.7522, 0.3812, 0.8852], ["O", 0.6097, 0.6894, 0.4132], ["Ga", 0.2159, 0.734, 0.7615], ["O", 0.3978, 0.6261, 0.5706], ["Ga", 0.3206, 0.6904, 0.455], ["O", 0.8988, 0.8404, 0.6375], ["O", 0.3882, 0.9027, 0.7618], ["Ga", 0.0239, 0.8581, 0.6971], ["O", 0.9823, 0.1671, 0.3427], ["O", 0.5501, 0.594, 0.2164], ["O", 0.8536, 0.3873, 0.2732], ["O", 0.7578, 0.0515, 0.6971], ["O", 0.5799, 0.1854, 0.7914], ["O", 0.3975, 0.7782, 0.3913], ["La", 0.7508, 0.446, 0.3473], ["O", 0.3879, 0.1751, 0.5799], ["La", 0.5808, 0.3495, 0.5364], ["La", 0.387, 0.0645, 0.2901], ["O", 0.5113, 0.5115, 0.8029], ["La", 0.7886, 0.2527, 0.7386], ["O", 0.6406, 0.8065, 0.7811], ["La", 0.6527, 0.1467, 0.8659], ["O", 0.2333, 0.8867, 0.5843], ["Ga", 0.6236, 0.0664, 0.5772], ["O", 0.2969, 0.5109, 0.452], ["O", 0.9927, 0.6703, 0.6744], ["O", 0.7012, 0.4042, 0.7089], ["La", 0.1165, 0.4334, 0.3782], ["Ga", 0.5765, 0.805, 0.3744], ["La", 0.9446, 0.0685, 0.6498], ["O", 0.2277, 0.6413, 0.8169], ["O", 0.5934, 0.1839, 0.3416], ["O", 0.6967, 0.2427, 0.6148], ["La", 0.8891, 0.4679, 0.4673], ["Ga", 0.9055, 0.124, 0.5295], ["La", 0.5251, 0.8707, 0.7012], ["O", 0.8933, 0.7174, 0.2704], ["O", 0.8727, 0.6436, 0.4145], ["O", 0.1647, 0.8789, 0.2223], ["Ga", 0.0552, 0.8308, 0.8347], ["O", 0.04, 0.0895, 0.4338], ["La", 0.2245, 0.0674, 0.5073], ["La", 0.4676, 0.4415, 0.4182], ["O", 0.2568, 0.8261, 0.3147], ["La", 0.2317, 0.4168, 0.5364], ["La", 0.5961, 0.8404, 0.2206], ["O", 0.9637, 0.9701, 0.7335], ["O", 0.27, 0.3213, 0.3642], ["O", 0.9774, 0.3883, 0.6547], ["O", 0.9607, 0.3165, 0.5349], ["O", 0.8496, 0.4865, 0.5564], ["O", 0.6416, 0.6827, 0.8968], ["La", 0.0268, 0.9838, 0.2583], ["La", 0.0477, 0.6116, 0.2618], ["La", 0.3745, 0.4193, 0.277], ["O", 0.1038, 0.8222, 0.7643], ["O", 0.2695, 0.1848, 0.254], ["La", 0.0111, 0.4651, 0.8524], ["La", 0.4335, 0.6576, 0.8499], ["Ga", 0.884, 0.3617, 0.5918], ["O", 0.1254, 0.6138, 0.4463], ["O", 0.7975, 0.023, 0.475], ["La", 0.6154, 0.6763, 0.6017], ["O", 0.5517, 0.4494, 0.3283], ["Ga", 0.108, 0.5808, 0.656], ["Ga", 0.831, 0.8701, 0.7808], ["Ga", 0.3315, 0.7727, 0.5699], ["O", 0.9818, 0.6619, 0.8663], ["O", 0.7023, 0.9947, 0.3763], ["O", 0.7426, 0.6677, 0.5323], ["O", 0.3721, 0.3315, 0.4993], ["O", 0.7878, 0.6718, 0.7556], ["O", 0.6104, 0.1481, 0.5175], ["La", 0.3528, 0.0852, 0.7607], ["Ga", 0.8606, 0.5667, 0.7253], ["O", 0.1904, 0.0162, 0.6782], ["O", 0.1483, 0.6148, 0.5866], ["La", 0.7679, 0.1514, 0.2951], ["O", 0.5815, 0.451, 0.6178], ["O", 0.4851, 0.8863, 0.8841], ["H", 0.3139, 0.8032, 0.2183], ["H", 0.6131, 0.5677, 0.2007], ["H", 0.2053, 0.918, 0.1892], ["H", 0.7935, 0.6814, 0.2733], ["H", 0.7208, 0.7776, 0.8979], ["H", 0.2272, 0.0275, 0.8833], ["H", 0.2147, 0.3645, 0.8957], ["H", 0.3923, 0.8789, 0.8832]]}, "definitions": "The barrier for holes is the channel's valence edge less the insulator's, and that for electrons is the insulator's conduction edge less the channel's. By our own rule, the glass's valence edge passes over one filled level for every 20 anions, which in oxides usually puts it 0.2 to 0.7 eV under the highest, and with nitrogen can put it further. Its conduction edge passes over up to as many empty levels that are spread over fewer than ten atoms.", "run_times": ["r²SCAN and HSE06 on the channel in our DFT code, 2 runs (3 to 12 atoms): 22 to 28 s each on 16 vCPUs (AMD EPYC, Intel Xeon).", "melt, quench and vibrations of the glass with PET-MAD, 6 runs (100 atoms): 925 to 2,149 s each on 4 vCPUs (AMD EPYC, Intel Xeon).", "r²SCAN relaxation of the glass in our DFT code, 6 runs (100 atoms): 144 to 600 s each on 16 vCPUs (AMD EPYC).", "levels of the glass in our DFT code, once with HSE06 and twice with dielectric-dependent PBE0, 6 runs (100 atoms): 343 to 1,923 s each on 16 vCPUs (AMD EPYC, Intel Xeon).", "melt and quench of the film with PET-MAD, 16 runs (122 atoms): 1,922 to 2,741 s each on 4 vCPUs (AMD EPYC).", "relaxation of the sheet on the film with PET-MAD and D3, 16 runs (158 atoms): 393 to 560 s each on 4 vCPUs (AMD EPYC).", "r²SCAN+rVV10 relaxation of the stack in our DFT code, 16 runs (158 atoms): 78 to 249 s each on 16 vCPUs (AMD EPYC, Intel Xeon)."]}